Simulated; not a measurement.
{"formula": "CsCN7", "space_group": "P2_12_12_1", "property": "surface energy and band edges", "of": {"face": "(1 1 1)", "terminations": ["N (out of CsN2), with N (out of CN2) at 0.19 Å, N at 0.33 Å, half a plane of N at 0.45 Å, N at 0.59 Å, half a plane of N at 0.82 Å and N at 1.22 Å beneath it as cut", "half a plane of N, with half a plane of N at 0.37 Å, CN (out of CN2) at 0.65 Å, CsN (out of CsN2) at 0.86 Å and 2 N at 1.23 Å beneath it as cut"]}, "method": {"name": "r²SCAN on a slab, with HSE06 for the band edges that are marked so", "program": "dft", "known_error": "In our tests on ten faces, ionisation energies were on average 0.4 eV off in HSE06 and 0.8 in r²SCAN, and up to 1.1 and 1.7 too low (MgO), and seven faces' affinities 0.3 and 0.4 eV off on average, and up to 0.9 and 1.2; the surface energy is untested."}, "notes": ["The band edges are the crystal's own, and leave out the face's states in the gap, which either side may hold.", "The cut isn't flat, but goes round some atoms.", "The cut breaks 16.2 Cs–N (3.19 to 3.81 Å) bonds per nm², for the two new faces together.", "The slab's two sides differ, so its energy and stress are their means, and any pair of numbers is in the order of the terminations.", "The slab is bare and stoichiometric. A learned potential (PET-OMat) chose its cut and starting positions, from which r²SCAN relaxed it, with its middle held. A reconstruction may have been missed.", "The remaining notes are on the crystal's structure and ground state.", "The gap in r²SCAN is typically 20 to 30% too narrow, by our tests."], "caution": "Some of these results are doubtful; see the notes after them.", "values": {"mean_surface_energy_J_per_m2": 0.12, "ionisation_energy_eV": [6.28, 6.23], "electron_affinity_eV": [2.64, 2.58], "ionisation_energy_hse06_eV": [6.73, 6.68], "electron_affinity_hse06_eV": [2.14, 2.09], "filled_surface_states_above_valence_top_eV": 0.26, "mean_tensile_surface_stress_averaged_over_directions_N_per_m": 0.0, "outer_atoms_move_out_from_slab_middle_A": [{"N": -0.18}, {"N": {"least": -0.22, "greatest": 0.08}}]}, "structure": {"cell": {"a": 4.32, "b": 7.229, "c": 18.715}, "sites": [["Cs", "4a", 0.0808, 0.1415, 0.1723], ["C", "4a", 0.1746, 0.8425, 0.887], ["N", "4a", 0.0409, 0.0413, 0.4761], ["N", "4a", 0.0439, 0.4273, 0.9874], ["N", "4a", 0.0462, 0.0018, 0.8663], ["N", "4a", 0.0767, 0.6974, 0.8495], ["N", "4a", 0.1087, 0.1801, 0.4416], ["N", "4a", 0.1259, 0.2712, 0.6968], ["N", "4a", 0.1442, 0.4505, 0.6868]], "relaxed_in": "r²SCAN", "starting_structure": "a measured one from the Crystallography Open Database", "slab": {"atoms": 216, "thickness_A": 21.8, "surface_cell": {"a": 8.42, "b": 19.21, "gamma": 83.4}}}, "ground_state": {"method": "r²SCAN", "program": "dft", "energy_above_hull_meV_per_atom": 363, "magnetic_order": "none"}, "notes_on_the_results": {"notes": ["The face is weakly bound and r²SCAN lacks long-range dispersion forces, so its surface energy may be too low.", "Another cut of this face, which the learned potential puts about as low or lower, wasn't calculated to the end or failed a check."]}, "run_times": {"this_property": ["The learned potential PET-OMat, first guess at the structure, which DFT may not use (36 atoms): 25 s on 4 vCPUs (AMD EPYC).", "The learned potential PET-OMat, screening and relaxations of candidate slabs, 5 runs: from 8 s (at most 128 atoms) to 21 min (at most 128 atoms, 9 faces) on 16 vCPUs (AMD EPYC), summing to 51 min.", "r²SCAN relaxation in a fixed cell, 7 runs (cell with vacuum): from 23 s (36 atoms, 12 k-points, 11 steps) to 4.4 min (216 atoms, 2 k-points, 7 steps) on 16 vCPUs (Intel Xeon), summing to 15 min.", "r²SCAN single point, 13 runs: from 18 s (36 atoms, 15 k-points, cell with vacuum) to 6.8 min (216 atoms, 6 k-points, cell with vacuum) on 16 vCPUs (Intel Xeon), summing to 25 min.", "r²SCAN single point, 2 runs (36 atoms): 31 s (6 k-points, cell with vacuum) and 49 s (30 k-points) on 4 vCPUs (Intel Xeon).", "r²SCAN single point with band energies, 3 runs (cell with vacuum): from 80 s (72 atoms, 15 k-points, bands at 26 k-points) to 8.0 min (216 atoms, 6 k-points, bands at 11 k-points) on 16 vCPUs (Intel Xeon), summing to 14 min.", "r²SCAN single point with band energies, 2 runs (36 atoms, bands at 1 k-point): 36 s (15 k-points) and 39 s (18 k-points) on 4 vCPUs (Intel Xeon).", "HSE06 single point with band energies (36 atoms, 15 k-points, bands at 4 k-points): 58 s on 16 vCPUs (Intel Xeon).", "HSE06 single point, 3 runs (cell with vacuum): from 67 s (36 atoms, 6 k-points) to 4.1 min (144 atoms, 2 k-points) on 16 vCPUs (Intel Xeon), summing to 8.1 min.", "Together these used 30 vCPU-hours.", "These runs were for 4 cuts of its faces together."]}}